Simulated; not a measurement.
{"formula": "Bi2Mo3O12", "space_group": "P2_1/c", "property": "relaxed structure and ground state", "method": {"name": "PBE", "program": "dft", "in_general": "The crystal is relaxed with density functional theory in a plane-wave PAW code, using PBE, a GGA functional, with spin. DFT starts from a learned potential's guess (PET-MAD or PET-OMat) where that lies near the starting structure, and from the starting structure too where the guess goes far. A few collinear magnetic orders are tried wherever a moment survives, and the relaxation keeps the starting symmetry unless such an order lowers it. All this is at 0 K, for perfectly ordered crystals, without zero-point energy, spin–orbit coupling, a Hubbard U or long-range dispersion forces.", "caveats": ["Spin–orbit coupling, which is left out, may narrow this gap. In our tests on 266 insulators with bismuth, pooled over methods from PBE and r²SCAN to hybrids and G₀W₀, it took 0.45 eV off the gap in the median, and up to 1.7."]}, "values": {"volume_Å3_per_atom": 15.26, "density_g_per_cm3": 5.75, "formation_energy_eV_per_atom": -1.794, "band_gap_eV": 2.81, "least_direct_gap_eV": 2.91, "magnetic_order": "none"}, "structure": {"cell": {"a": 7.581, "b": 12.081, "c": 11.919, "beta": 108.13}, "sites": [["Bi", "4e", 0.0998, 0.1326, 0.4259], ["Bi", "4e", 0.261, 0.6293, 0.7334], ["Mo", "4e", 0.071, 0.6386, 0.4076], ["Mo", "4e", 0.2373, 0.1077, 0.7631], ["Mo", "4e", 0.413, 0.6227, 0.084], ["O", "4e", 0.0715, 0.194, 0.8079], ["O", "4e", 0.0588, 0.0621, 0.2241], ["O", "4e", 0.0981, 0.2268, 0.0653], ["O", "4e", 0.1691, 0.5668, 0.5456], ["O", "4e", 0.1208, 0.0455, 0.6203], ["O", "4e", 0.2371, 0.7046, 0.1256], ["O", "4e", 0.2372, 0.7276, 0.3803], ["O", "4e", 0.2913, 0.5416, 0.9593], ["O", "4e", 0.3046, 0.0044, 0.866], ["O", "4e", 0.4032, 0.1895, 0.454], ["O", "4e", 0.4825, 0.0339, 0.2992], ["O", "4e", 0.44, 0.1824, 0.7596]], "relaxed_in": "PBE", "starting_structure": "a calculated one from the Materials Project", "before_relaxation": {"space_group": "P2_1/c", "cell": {"a": 7.695, "b": 11.408, "c": 11.848, "beta": 114.31}, "sites": [["Bi", "4e", 0.093, 0.1293, 0.4224], ["Bi", "4e", 0.2611, 0.6328, 0.7582], ["Mo", "4e", 0.0477, 0.6154, 0.4189], ["Mo", "4e", 0.2594, 0.1318, 0.7952], ["Mo", "4e", 0.4239, 0.6484, 0.1069], ["O", "4e", 0.0471, 0.2075, 0.8012], ["O", "4e", 0.059, 0.0517, 0.2384], ["O", "4e", 0.1244, 0.2119, 0.0769], ["O", "4e", 0.1421, 0.5485, 0.5752], ["O", "4e", 0.1526, 0.0575, 0.6535], ["O", "4e", 0.22, 0.6961, 0.1464], ["O", "4e", 0.2328, 0.7074, 0.4279], ["O", "4e", 0.297, 0.5578, 0.9777], ["O", "4e", 0.3105, 0.0272, 0.9056], ["O", "4e", 0.3785, 0.2068, 0.4307], ["O", "4e", 0.4579, 0.0479, 0.2802], ["O", "4e", 0.4831, 0.1889, 0.7897]]}}, "notes_on_the_results": {"notes": ["Relaxed Bi₂Mo₃O₁₂: space group P2_1/c, 68 atoms in the primitive cell, 15.26 Å³ per atom, 5.75 g/cm³", "Neighbours: Bi1 and Bi2 have 8 O at 2.26 to 2.84 Å. Mo1, Mo2 and Mo3 have 4 O at 1.71 to 1.85 Å [MoO₄ tetrahedron, angles 104 to 121°]. O1, O2, O5 and O6 have 1 Mo at 1.82 to 1.85 Å and 2 Bi at 2.36 to 2.76 Å. O3, O4, O7, O10 and O12 have 1 Mo at 1.76 to 1.80 Å and 1 Bi at 2.26 to 2.51 Å (Mo–O–Bi 130 to 140°). O8 has 1 Mo at 1.78 Å and 2 Bi at 2.52 and 2.84 Å. O9 has 1 Mo at 1.71 Å. O11 has 1 Mo at 1.74 Å and 1 Bi at 2.55 Å (Mo–O–Bi 145°). The shortest Bi–Mo distance is 3.70 Å and Mo–Mo 3.84 Å.", "DFT ends in this structure both from the starting structure and from a learned potential's guess.", "Formation energy: −1.794 eV per atom, from rhombohedral Bi (space group R-3m), bcc Mo (space group Im-3m) and O₂ molecules.", "Magnetism: no moments survive from a start with parallel spins.", "Band gap (PBE): 2.81 eV, indirect, from a point near k = (0.23, 0, −0.35) to the zone-boundary point k = (0.5, 0, 0). The least direct gap is 2.91 eV, at the zone-boundary point k = (0.5, 0, 0). Spin–orbit coupling, which is left out, may narrow this gap. In our tests on 266 insulators with bismuth, pooled over methods from PBE and r²SCAN to hybrids and G₀W₀, it took 0.45 eV off the gap in the median, and up to 1.7. Here k is in the reciprocal axes of the conventional cell."]}, "run_times": {"this_calculation": ["The learned potential PET-MAD, first guess at the structure, which DFT may not use (68 atoms): 33 s on 4 vCPUs (AMD EPYC).", "PBE single point, 3 runs (68 atoms): from 18 s to 47 s (both of those: 12 k-points, spin-polarised) on 16 vCPUs, summing to 89 s.", "PBE relaxation, 3 runs (68 atoms): from 21 s (6 k-points, 2 steps) to 45 s (8 k-points, 12 steps) on 16 vCPUs, summing to 92 s.", "PBE single point with band energies, 2 runs (68 atoms, 12 k-points): 21 s (bands at 15 k-points) and 23 s (bands at 24 k-points) on 16 vCPUs (AMD EPYC).", "Together these used 62 vCPU-minutes."]}}